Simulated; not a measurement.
{"material": "LaPd₃ on AlGaN₂(000-1)", "family": "contacts to nitride semiconductors", "design": {"semiconductor": "AlGaN2", "face": "(000-1)", "contact": "LaPd3"}, "name": "LaPd₃ on AlGaN₂(000-1)", "semiconductor": "AlGaN2", "semiconductor_face": "(000-1)", "contact": "LaPd3", "contact_structure": "relaxed from COD 1523422", "contact_space_group": "Pm-3m", "spin": "none, so any magnetic order is left out", "terminating_element": null, "segregated_element": null, "method": "Periodic cells of alternating semiconductor and contact, each with two interfaces and its own orientation of the contact, which takes the strain. The learned potential PET-MAD chose each cell's endings and arrangement. Our DFT code then relaxed all but the semiconductor's middle in r²SCAN (PAW, 480 eV). A barrier joins r²SCAN's Fermi level to the bulk's HSE06 band edges through the electrostatic potential in that middle, with spin–orbit coupling in the valence edge. It is the named face's, and the interface energy is the mean of that face's and the opposite one's. The interface energy is against the bulk semiconductor and the strained contact, whose strain energy is the learned potential's, at the chemical potentials given, which are in the middle of any range that is left free, and against the pure element for any added atoms. That with no reservoir has each cell at the potentials that favour it least, of those that the two crystals allow with the difference between the two mixed elements held as given. A relaxation has settled once its forces are under 0.12 eV/Å and the next step promises under 0.03 eV, or once they are under 0.35 eV/Å and two steps have gained under 0.03 eV.", "check_against_measurements": {"summary": "This method failed its comparison with measurements on such contacts. Against published electron barriers of 13 contacts on GaN and AlN, it was 1.16 eV off (root mean square), though studies of n-type and p-type layers differ by more than that among themselves. Within one study, the difference between two contacts was 1.00 eV off, which is worse than the 0.42 eV of predicting none. AlGaN₂, BN, most compounds and interface energies are unchecked. That comparison came before the search was made to favour stoichiometric faces, and a rerun of most of its cases was still worse than predicting none. The calculated gaps of GaN and AlN are 3.15 and 5.61 eV, against a measured 3.43 (Liu et al., MRS Proceedings) and 6.02 (Physical Review B 82, 075208, 2010). So these values are this method's, and aren't known to be a real contact's.", "properties": {}}, "notes": ["across this face the ordered alloy is a stack of pure planes, and each face is tried with only three of its four endings, so which parent compound's layer the contact meets, and a surplus of up to a plane, needn't be a preference", "on this polar face the barrier is rough, as the potential's slope in the semiconductor's middle is followed in a straight line to the face", "every interface is clean and at 0 K; the search lets the outer 3 to 4 Å of each crystal mix, which for a reactive metal can take up most or all of the contact, as that may be only 11 Å thick", "the search is short and can miss the lowest arrangement, and the barriers have no image lowering or band bending", "the k-mesh is shifted to leave out the zone's centre, so states at a band's very edge aren't sampled; a negative barrier means that the Fermi level lies in the band, and its size is rough", "VASP supplied the band edges' small steps from the k-mesh to the true extrema, and the spin–orbit shift", "the two mixed elements' chemical potentials differ as the energies of formation of AlN and GaN do, or as nearly as the contact allows", "in choosing the cells, any more or less N than a stoichiometric face has was priced at whichever end of the semiconductor's range of chemical potentials favours it least", "AlGaN₂ is an ordered crystal, which stands for the alloy with equal parts", "the search could add or remove outer atoms, so the element that meets the contact needn't be the one that usually ends this face"], "caution": "Some of these results are doubtful; see the notes after them.", "electron_barrier_eV": 2.42, "hole_barrier_eV": 1.76, "hse06_band_gap_eV": 4.18, "interface_energy_J_per_m2": 1.69, "interface_energy_with_no_reservoir_J_per_m2": 2.14, "values_are": "means over the cells", "cells_without_a_result": 0, "barrier_standard_error_eV": 0.8, "barrier_standard_error_is": "from these cells' scatter", "chemical_potentials_against_the_elements_eV": {"Al": -2.6, "Ga": -0.65, "N": -0.65, "La": -1.66, "Pd": -0.55}, "cells": [{"contact_face": "(111)", "contact_strains_percent": [5.9, 5.9], "area_angstrom2": 34.3, "formula": "Al19Ga17La7N36Pd14", "electron_barrier_eV": 1.62, "hole_barrier_eV": 2.57, "interface_energy_J_per_m2": 1.54, "rough_electron_barrier_at_the_opposite_face_eV": 1.78, "k_mesh": [6, 6, 1], "largest_force_eV_per_angstrom": 0.048, "relaxation_settled": true, "thickest_mixed_layer_angstrom": 1.5, "contact_atoms": 21, "contact_atoms_over_3.6_angstrom_from_the_semiconductors": 12, "structure_from_the_learned_potential": {"lattice_angstrom": [[6.291, 0.0, 0.0], [3.145, 5.448, 0.0], [0.23, 1.226, 36.485]], "species": ["Pd", "La", "Pd", "Pd", "Ga", "Pd", "La", "N", "N", "N", "N", "Al", "Al", "Al", "Ga", "Ga", "N", "N", "N", "N", "Ga", "Ga", "Al", "Al", "Al", "Al", "N", "N", "N", "N", "Ga", "Ga", "Ga", "Ga", "N", "N", "N", "N", "Al", "Al", "Al", "Al", "N", "N", "N", "N", "Ga", "Ga", "Ga", "Ga", "N", "N", "N", "N", "Al", "Al", "Al", "Al", "N", "N", "N", "N", "Ga", "Ga", "Ga", "Ga", "N", "N", "N", "N", "Al", "Al", "Al", "Al", "N", "N", "N", "N", "La", "Pd", "La", "Pd", "Pd", "Pd", "La", "Pd", "Pd", "La", "Pd", "Pd", "Pd", "La", "Pd"], "cartesian_positions_angstrom": [[3.88, 4.832, -14.742], [2.148, 2.322, -14.622], [5.319, 1.901, -14.656], [6.619, 4.952, -14.22], [8.643, 5.449, -12.981], [1.605, 0.731, -12.353], [4.723, 2.794, -11.516], [4.712, 0.905, -9.92], [1.57, 0.882, -9.748], [6.364, 3.661, -9.992], [3.097, 3.655, -9.949], [3.155, 0.03, -10.338], [1.592, 2.668, -10.373], [6.278, 0.018, -10.309], [6.284, 3.621, -7.984], [3.158, 3.617, -7.967], [3.168, -0.019, -7.28], [6.267, -0.017, -7.278], [1.572, 2.742, -7.282], [4.724, 2.735, -7.291], [1.573, 0.899, -7.788], [4.716, 0.933, -7.946], [-0.01, -0.008, -5.372], [7.864, 2.733, -5.373], [6.303, 5.438, -5.373], [4.722, 2.727, -5.38], [4.718, 0.911, -4.814], [6.291, 3.628, -4.811], [1.574, 0.904, -4.832], [3.148, 3.628, -4.814], [4.718, 0.908, -2.846], [6.291, 3.632, -2.846], [1.573, 0.908, -2.846], [3.145, 3.632, -2.846], [0.0, 0.0, -2.178], [7.864, 2.724, -2.178], [6.291, 5.448, -2.178], [4.718, 2.724, -2.178], [0.0, 0.0, -0.286], [7.864, 2.724, -0.286], [6.291, 5.448, -0.286], [4.718, 2.724, -0.286], [4.718, 0.908, 0.286], [6.291, 3.632, 0.286], [1.573, 0.908, 0.286], [3.145, 3.632, 0.286], [4.718, 0.908, 2.252], [6.291, 3.632, 2.252], [1.573, 0.908, 2.252], [3.145, 3.632, 2.252], [0.0, 0.0, 2.919], [7.864, 2.724, 2.919], [6.291, 5.448, 2.919], [4.718, 2.724, 2.919], [0.002, -0.0, 4.806], [7.866, 2.725, 4.804], [6.292, 5.449, 4.811], [4.718, 2.725, 4.806], [4.721, 0.909, 5.388], [6.292, 3.628, 5.39], [1.57, 0.911, 5.392], [3.144, 3.632, 5.397], [4.732, 0.916, 7.335], [6.296, 3.615, 7.339], [1.559, 0.923, 7.344], [3.14, 3.632, 7.355], [3.144, -0.0, 7.968], [4.718, 2.725, 8.027], [6.29, 0.002, 8.036], [7.864, 2.726, 8.061], [6.3, 5.442, 9.798], [4.69, 2.746, 9.904], [3.15, 5.419, 9.921], [1.592, 2.739, 9.967], [3.149, 3.635, 10.518], [4.703, 0.901, 10.563], [1.576, 0.906, 10.59], [6.285, 3.64, 10.59], [6.084, 5.453, 12.591], [3.685, 3.814, 12.617], [6.047, 1.754, 12.479], [5.549, 3.572, 14.918], [1.056, 0.521, 14.92], [4.086, 0.673, 15.019], [2.409, 3.35, 15.019], [3.911, 4.253, 17.329], [2.458, 1.538, 17.263], [5.635, 1.629, 17.278], [7.178, 4.309, 17.263], [7.267, 2.489, 19.544], [8.696, 5.284, 19.597], [5.635, 5.13, 19.567], [3.931, 2.428, 19.606]]}, "structure_relaxed_in_r2scan": {"lattice_angstrom": [[6.291, 0.0, 0.0], [3.145, 5.448, 0.0], [0.194, 1.352, 36.589]], "species": ["Pd", "La", "Pd", "Pd", "Ga", "Pd", "La", "N", "N", "N", "N", "Al", "Al", "Al", "Ga", "Ga", "N", "N", "N", "N", "Ga", "Ga", "Al", "Al", "Al", "Al", "N", "N", "N", "N", "Ga", "Ga", "Ga", "Ga", "N", "N", "N", "N", "Al", "Al", "Al", "Al", "N", "N", "N", "N", "Ga", "Ga", "Ga", "Ga", "N", "N", "N", "N", "Al", "Al", "Al", "Al", "N", "N", "N", "N", "Ga", "Ga", "Ga", "Ga", "N", "N", "N", "N", "Al", "Al", "Al", "Al", "N", "N", "N", "N", "La", "Pd", "La", "Pd", "Pd", "Pd", "La", "Pd", "Pd", "La", "Pd", "Pd", "Pd", "La", "Pd"], "cartesian_positions_angstrom": [[3.854, 4.759, -14.746], [2.152, 2.235, -14.607], [5.304, 1.902, -14.646], [6.563, 4.838, -14.222], [8.584, 5.396, -13.024], [1.521, 0.698, -12.34], [4.751, 2.823, -11.511], [4.711, 0.907, -9.921], [1.571, 0.895, -9.736], [6.375, 3.678, -9.981], [3.096, 3.666, -9.94], [3.149, 0.05, -10.379], [1.601, 2.669, -10.435], [6.278, 0.03, -10.299], [6.292, 3.628, -8.004], [3.154, 3.621, -7.981], [3.168, -0.015, -7.268], [6.265, -0.011, -7.27], [1.572, 2.745, -7.271], [4.727, 2.74, -7.291], [1.574, 0.904, -7.803], [4.711, 0.936, -7.962], [-0.011, -0.005, -5.378], [7.863, 2.737, -5.379], [6.302, 5.442, -5.377], [4.722, 2.731, -5.391], [4.718, 0.915, -4.804], [6.291, 3.632, -4.8], [1.573, 0.909, -4.818], [3.148, 3.632, -4.803], [4.718, 0.908, -2.846], [6.291, 3.632, -2.846], [1.573, 0.908, -2.846], [3.145, 3.632, -2.846], [0.0, 0.0, -2.178], [7.864, 2.724, -2.178], [6.291, 5.448, -2.178], [4.718, 2.724, -2.178], [0.0, 0.0, -0.286], [7.864, 2.724, -0.286], [6.291, 5.448, -0.286], [4.718, 2.724, -0.286], [4.718, 0.908, 0.286], [6.291, 3.632, 0.286], [1.573, 0.908, 0.286], [3.145, 3.632, 0.286], [4.718, 0.908, 2.252], [6.291, 3.632, 2.252], [1.573, 0.908, 2.252], [3.145, 3.632, 2.252], [0.0, 0.0, 2.919], [7.864, 2.724, 2.919], [6.291, 5.448, 2.919], [4.718, 2.724, 2.919], [0.002, -0.003, 4.811], [7.866, 2.723, 4.81], [6.291, 5.446, 4.815], [4.718, 2.723, 4.811], [4.722, 0.907, 5.384], [6.294, 3.627, 5.386], [1.572, 0.909, 5.388], [3.146, 3.63, 5.395], [4.733, 0.91, 7.341], [6.299, 3.613, 7.346], [1.562, 0.918, 7.35], [3.142, 3.627, 7.364], [3.146, -0.004, 7.965], [4.723, 2.719, 8.014], [6.293, -0.001, 8.022], [7.864, 2.721, 8.046], [6.308, 5.442, 9.811], [4.698, 2.739, 9.911], [3.151, 5.416, 9.926], [1.583, 2.731, 9.977], [3.15, 3.628, 10.481], [4.708, 0.894, 10.542], [1.573, 0.9, 10.563], [6.284, 3.639, 10.566], [5.954, 5.398, 12.63], [3.701, 3.701, 12.583], [5.95, 1.707, 12.556], [5.546, 3.591, 14.982], [1.046, 0.595, 15.024], [4.028, 0.689, 15.068], [2.428, 3.422, 15.128], [3.93, 4.285, 17.42], [2.447, 1.6, 17.376], [5.604, 1.641, 17.359], [7.158, 4.33, 17.368], [7.212, 2.507, 19.66], [8.695, 5.282, 19.676], [5.616, 5.17, 19.656], [3.94, 2.445, 19.706]]}}, {"contact_face": "(111)", "contact_strains_percent": [5.9, 5.9], "area_angstrom2": 34.3, "formula": "Al20Ga16La6N36Pd18", "electron_barrier_eV": 3.22, "hole_barrier_eV": 0.96, "interface_energy_J_per_m2": 1.84, "rough_electron_barrier_at_the_opposite_face_eV": 1.19, "k_mesh": [6, 6, 1], "largest_force_eV_per_angstrom": 0.083, "relaxation_settled": true, "thickest_mixed_layer_angstrom": 0.0, "contact_atoms": 24, "contact_atoms_over_3.6_angstrom_from_the_semiconductors": 16, "structure_from_the_learned_potential": {"lattice_angstrom": [[6.291, 0.0, 0.0], [3.145, 5.448, 0.0], [2.234, 0.525, 36.92]], "species": ["Pd", "La", "Pd", "Pd", "La", "Pd", "Pd", "Pd", "Al", "Al", "N", "N", "N", "N", "Al", "Al", "Ga", "Ga", "N", "N", "N", "N", "Ga", "Ga", "Al", "Al", "Al", "Al", "N", "N", "N", "N", "Ga", "Ga", "Ga", "Ga", "N", "N", "N", "N", "Al", "Al", "Al", "Al", "N", "N", "N", "N", "Ga", "Ga", "Ga", "Ga", "N", "N", "N", "N", "Al", "Al", "Al", "Al", "N", "N", "N", "N", "Ga", "Ga", "Ga", "Ga", "N", "N", "N", "N", "Al", "Al", "Al", "Al", "N", "N", "N", "N", "Pd", "Pd", "Pd", "La", "La", "Pd", "Pd", "Pd", "Pd", "La", "Pd", "Pd", "Pd", "La", "Pd", "Pd"], "cartesian_positions_angstrom": [[3.985, 4.966, -15.23], [2.51, 2.187, -15.096], [5.634, 2.104, -15.214], [7.288, 4.97, -15.213], [5.636, 4.011, -13.167], [2.437, 4.172, -12.783], [0.759, 1.259, -12.784], [4.152, 1.237, -12.661], [3.153, 5.444, -10.531], [1.59, 2.714, -10.653], [6.25, 3.655, -10.096], [4.78, 0.873, -9.786], [1.579, 0.921, -9.916], [3.137, 3.619, -9.916], [4.66, 2.629, -10.419], [6.346, 5.546, -10.416], [1.568, 0.914, -7.929], [3.137, 3.632, -7.93], [4.722, 2.735, -7.293], [6.283, 5.437, -7.294], [1.557, 2.732, -7.304], [3.169, 5.433, -7.258], [6.286, 3.634, -7.966], [4.741, 0.894, -7.839], [0.01, -0.006, -5.36], [7.859, 2.726, -5.38], [6.288, 5.443, -5.376], [4.721, 2.73, -5.375], [4.718, 0.907, -4.83], [6.29, 3.632, -4.819], [1.577, 0.912, -4.819], [3.143, 3.625, -4.819], [4.718, 0.908, -2.846], [6.291, 3.632, -2.846], [1.573, 0.908, -2.846], [3.145, 3.632, -2.846], [0.0, 0.0, -2.178], [7.864, 2.724, -2.178], [6.291, 5.448, -2.178], [4.718, 2.724, -2.178], [0.0, 0.0, -0.286], [7.864, 2.724, -0.286], [6.291, 5.448, -0.286], [4.718, 2.724, -0.286], [4.718, 0.908, 0.286], [6.291, 3.632, 0.286], [1.573, 0.908, 0.286], [3.145, 3.632, 0.286], [4.718, 0.908, 2.252], [6.291, 3.632, 2.252], [1.573, 0.908, 2.252], [3.145, 3.632, 2.252], [0.0, 0.0, 2.919], [7.864, 2.724, 2.919], [6.291, 5.448, 2.919], [4.718, 2.724, 2.919], [0.002, 0.001, 4.821], [7.865, 2.723, 4.821], [6.291, 5.449, 4.821], [4.719, 2.724, 4.814], [4.718, 0.911, 5.382], [6.289, 3.63, 5.381], [1.573, 0.908, 5.387], [3.148, 3.63, 5.382], [4.719, 0.918, 7.352], [3.153, 3.629, 7.352], [6.284, 3.628, 7.352], [1.573, 0.909, 7.365], [9.428, 5.445, 7.992], [6.298, 5.444, 7.991], [7.863, 2.734, 7.991], [4.718, 2.725, 8.039], [6.304, 5.442, 9.887], [9.426, 5.442, 9.889], [7.865, 2.738, 9.887], [4.72, 2.725, 9.985], [1.574, 0.909, 10.378], [4.718, 0.902, 10.459], [3.141, 3.635, 10.459], [6.298, 3.635, 10.458], [6.499, 3.752, 12.586], [4.732, 0.688, 12.587], [2.964, 3.753, 12.59], [1.587, 0.913, 12.682], [4.731, 2.73, 14.62], [7.878, 2.788, 14.936], [6.358, 5.422, 14.933], [9.4, 5.424, 14.937], [6.208, 1.874, 17.123], [7.878, 4.54, 17.237], [3.26, 1.875, 17.128], [4.733, 4.426, 17.127], [3.206, 3.602, 19.495], [1.583, 0.907, 19.27], [6.259, 3.6, 19.492], [4.735, 0.962, 19.494]]}, "structure_relaxed_in_r2scan": {"lattice_angstrom": [[6.291, 0.0, 0.0], [3.145, 5.448, 0.0], [2.217, 0.556, 36.924]], "species": ["Pd", "La", "Pd", "Pd", "La", "Pd", "Pd", "Pd", "Al", "Al", "N", "N", "N", "N", "Al", "Al", "Ga", "Ga", "N", "N", "N", "N", "Ga", "Ga", "Al", "Al", "Al", "Al", "N", "N", "N", "N", "Ga", "Ga", "Ga", "Ga", "N", "N", "N", "N", "Al", "Al", "Al", "Al", "N", "N", "N", "N", "Ga", "Ga", "Ga", "Ga", "N", "N", "N", "N", "Al", "Al", "Al", "Al", "N", "N", "N", "N", "Ga", "Ga", "Ga", "Ga", "N", "N", "N", "N", "Al", "Al", "Al", "Al", "N", "N", "N", "N", "Pd", "Pd", "Pd", "La", "La", "Pd", "Pd", "Pd", "Pd", "La", "Pd", "Pd", "Pd", "La", "Pd", "Pd"], "cartesian_positions_angstrom": [[4.003, 4.952, -15.242], [2.544, 2.167, -15.1], [5.662, 2.082, -15.233], [7.316, 4.949, -15.238], [5.676, 3.991, -13.19], [2.47, 4.148, -12.802], [0.796, 1.246, -12.802], [4.182, 1.219, -12.692], [3.143, 5.449, -10.531], [1.588, 2.718, -10.66], [6.249, 3.658, -10.077], [4.766, 0.881, -9.786], [1.573, 0.927, -9.904], [3.131, 3.622, -9.902], [4.652, 2.635, -10.437], [6.334, 5.554, -10.436], [1.559, 0.92, -7.936], [3.129, 3.637, -7.936], [4.718, 2.74, -7.289], [6.277, 5.44, -7.29], [1.547, 2.739, -7.296], [3.162, 5.438, -7.252], [6.278, 3.64, -7.988], [4.734, 0.899, -7.852], [0.005, -0.003, -5.362], [7.853, 2.73, -5.382], [6.283, 5.444, -5.378], [4.718, 2.733, -5.378], [4.714, 0.91, -4.826], [6.286, 3.635, -4.814], [1.573, 0.914, -4.817], [3.14, 3.628, -4.817], [4.718, 0.908, -2.846], [6.291, 3.632, -2.846], [1.573, 0.908, -2.846], [3.145, 3.632, -2.846], [0.0, 0.0, -2.178], [7.864, 2.724, -2.178], [6.291, 5.448, -2.178], [4.718, 2.724, -2.178], [0.0, 0.0, -0.286], [7.864, 2.724, -0.286], [6.291, 5.448, -0.286], [4.718, 2.724, -0.286], [4.718, 0.908, 0.286], [6.291, 3.632, 0.286], [1.573, 0.908, 0.286], [3.145, 3.632, 0.286], [4.718, 0.908, 2.252], [6.291, 3.632, 2.252], [1.573, 0.908, 2.252], [3.145, 3.632, 2.252], [0.0, 0.0, 2.919], [7.864, 2.724, 2.919], [6.291, 5.448, 2.919], [4.718, 2.724, 2.919], [0.002, -0.0, 4.821], [7.865, 2.723, 4.821], [6.291, 5.448, 4.821], [4.719, 2.724, 4.816], [4.719, 0.91, 5.382], [6.29, 3.63, 5.382], [1.574, 0.908, 5.385], [3.148, 3.63, 5.382], [4.72, 0.916, 7.352], [3.155, 3.626, 7.352], [6.285, 3.626, 7.352], [1.575, 0.907, 7.358], [9.434, 5.444, 7.993], [6.298, 5.444, 7.994], [7.866, 2.729, 7.994], [4.72, 2.723, 8.034], [6.308, 5.435, 9.888], [9.425, 5.438, 9.887], [7.864, 2.74, 9.888], [4.722, 2.723, 9.973], [1.576, 0.906, 10.412], [4.72, 0.904, 10.461], [3.146, 3.631, 10.461], [6.294, 3.631, 10.464], [6.501, 3.746, 12.593], [4.734, 0.676, 12.578], [2.959, 3.751, 12.579], [1.589, 0.909, 12.682], [4.739, 2.727, 14.595], [7.886, 2.8, 14.934], [6.377, 5.416, 14.934], [9.397, 5.416, 14.931], [6.213, 1.882, 17.11], [7.89, 4.545, 17.227], [3.261, 1.873, 17.114], [4.746, 4.423, 17.112], [3.211, 3.609, 19.484], [1.589, 0.91, 19.248], [6.276, 3.614, 19.486], [4.738, 0.965, 19.483]]}}], "notes_on_the_results": {"notes": ["in 1 of its 2 cells the two crystals have mixed, so the interface isn't abrupt: the barrier there is that of the mixed layer found, and not of the contact's own crystal and face, and the interface energy includes the heat of that reaction, as far as this thin cell and short search let it go", "the search could add or remove atoms at the chemical potentials given, as if from a reservoir, and the interface energy includes what that gained; had the two crystals been their only source, with pure elements left over or the alloy's proportions shifted, the same cells would give 2.14 J/m², or less if those elements reacted in turn"]}, "run_times": ["structure search with the learned potential PET-MAD, 2 runs (93 to 96 atoms): 530 to 632 s each on 16 vCPUs (AMD EPYC).", "r²SCAN relaxation in our DFT code, 2 runs (93 to 96 atoms): 221 to 321 s each on 16 vCPUs (AMD EPYC, Intel Xeon).", "r²SCAN single point in our DFT code (93 atoms): 465 s on 16 vCPUs (Intel Xeon).", "r²SCAN single point in our DFT code (96 atoms): 192 s on 16 vCPUs (AMD EPYC)."]}